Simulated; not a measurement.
{"formula": "Sc2HfIr5B2", "space_group": "P4/mbm", "property": "relaxed structure and formation energy", "method": {"name": "r²SCAN", "program": "our DFT code", "known_error": "On alloys and other crystals with few anions or none in our tests, it missed measured formation enthalpies by 0.05 eV per atom and volumes by 1.5% on average. Its competing phases and elements may have used any of our builds. Put on one zero, their energies agreed within 0.13 meV per atom in nine of ten, but about one magnetic run in fifty ended in another state."}, "notes": ["A learned potential took the relaxation's first steps, and DFT finished it. No distortion of lower symmetry was looked for, except any that an order of spins or orbitals brings, so the crystal may be unstable against one.", "The values with spin–orbit coupling rest on a further run, with no atom moved. All the others leave it out. In our tests on six compounds, our DFT code and VASP differed by 0.01 eV per atom on average in the coupling's effect on the formation energy.", "The hull is built from a list of measured and predicted phases of these elements, in the same method. Most of those were relaxed by a learned potential and then loosely by DFT, which in a few left the potential's cell as it was.", "In our tests the cohesive energies of 22 transition metals missed by 0.4 eV per atom on average, and a compound carries its elements' errors in proportion.", "The states at the Fermi level are averaged over about 0.1 eV.", "A label such as Ir1 counts that element's sites, in the structure's order.", "The formation energy is relative to hcp Sc (ferromagnetic in r²SCAN, unlike the real metal; the moments lower that metal by about 40 meV per Sc atom), hcp Hf, fcc Ir and α-rhombohedral B.", "Our list of phases has no other structure of this formula, so none was compared."], "values": {"formation_energy_eV_per_atom": -0.961, "energy_above_hull_meV_per_atom": 14, "cohesive_energy_eV_per_atom": 7.2, "band_gap_eV": 0.0, "states_at_fermi_level_per_eV_per_atom": 0.2, "unenhanced_sommerfeld_coefficient_mJ_per_K2_per_mol_of_atoms": 0.47, "density_g_per_cm3": 14.63, "volume_Å3_per_atom": 14.2, "magnetic_order": "none", "formation_energy_with_spin_orbit_eV_per_atom": -0.948, "band_gap_with_spin_orbit_eV": 0.0, "states_at_fermi_level_with_spin_orbit_per_eV_per_atom": 0.21, "dimensions_of_bonding": 3, "is_polar": false, "nearest_neighbours_Å": {"Ir–B": 2.22, "Hf–Ir": 2.72, "Sc–B": 2.74}, "neighbours": {"Sc": "3 B (1 at 2.74 and 2 at 2.84 Å), 10 Ir (2 at 2.84, 4 at 2.91 and 4 at 2.98 Å), 2 Sc at 3.17 Å and 2 Hf at 3.49 Å", "Hf": "8 Ir at 2.72 Å, 2 Hf at 3.17 Å and 4 Sc at 3.49 Å", "Ir1": "4 B at 2.25 Å, 4 Ir at 2.71 Å and 4 Sc at 2.84 Å", "Ir2": "2 B at 2.22 Å (91° apart), 2 Ir at 2.71 and 2.75 Å, 2 Hf at 2.72 Å and 4 Sc (2 at 2.91 and 2 at 2.98 Å)", "B": "6 Ir (4 at 2.22 and 2 at 2.25 Å) and 3 Sc (1 at 2.74 and 2 at 2.84 Å)"}, "lowest_mixture_of_other_formulas": [{"formula": "Sc3Ir5B2", "space_group": "P4/mbm", "share_of_atoms": 0.5, "formation_energy_eV_per_atom": -0.961, "structure_is_from": "the Materials Project"}, {"formula": "Hf2Ir6B", "space_group": "Fm-3m", "share_of_atoms": 0.3, "formation_energy_eV_per_atom": -0.918, "structure_is_by_analogy": true}, {"formula": "HfB2", "space_group": "P6/mmm", "share_of_atoms": 0.1, "formation_energy_eV_per_atom": -1.07, "structure_is_from": "the Materials Project"}, {"formula": "ScIr", "space_group": "Pm-3m", "share_of_atoms": 0.1, "formation_energy_eV_per_atom": -1.122, "structure_is_from": "the Materials Project"}], "energy_above_that_mixture_meV_per_atom": 14}, "structure": {"cell": {"a": 9.46, "c": 3.174}, "sites": [["Sc", "4g", 0.1756, 0.6756, 0], ["Hf", "2a", 0, 0, 0], ["Ir", "2c", 0, 0.5, 0.5], ["Ir", "8j", 0.0715, 0.2228, 0.5], ["B", "4g", 0.3803, 0.8803, 0]], "relaxed_in": "r²SCAN", "before_relaxation": {"source": "a calculated one from the Alexandria database", "space_group": "P4/mbm", "cell": {"a": 9.506, "c": 3.2}, "sites": [["Sc", "4g", 0.1753, 0.6753, 0], ["Hf", "2a", 0, 0, 0], ["Ir", "2c", 0, 0.5, 0.5], ["Ir", "8j", 0.0715, 0.2223, 0.5], ["B", "4g", 0.3797, 0.8797, 0]]}}, "notes_on_the_results": {"notes": ["No lower state came from starting with parallel spins.", "Its electrons could fill whole bands, but these overlap the next by at least 1.94 eV."]}, "run_times": {"relaxation_and_ground_state": ["The learned potential PET-MAD, first guess at the structure, which DFT may not use (20 atoms): 10 s on 4 vCPUs (Intel Xeon).", "Our DFT code, r²SCAN single point, 4 runs (20 atoms): from 19 s (108 k-points, light settings) to 43 s (32 k-points, spin-polarised) on 4 vCPUs (Intel Xeon), summing to 2.1 min.", "Our DFT code, r²SCAN single point (20 atoms, 324 k-points): 12 s on 16 vCPUs (AMD EPYC).", "Our DFT code, r²SCAN relaxation (20 atoms, 126 k-points, 6 steps): 12 s on 16 vCPUs (AMD EPYC).", "Our DFT code, r²SCAN single point with band energies (20 atoms, 144 k-points, bands at 108 k-points): 20 s on 16 vCPUs (AMD EPYC).", "Our DFT code, r²SCAN single point with density of states (20 atoms, 81 k-points, 648-point k-mesh for the density of states): 15 s on 16 vCPUs (Intel Xeon).", "Our DFT code, r²SCAN+SOC single point with density of states (20 atoms, 81 k-points, 648-point k-mesh for the density of states): 1.7 min on 16 vCPUs (Intel Xeon).", "Together these used 52 vCPU-minutes."]}}